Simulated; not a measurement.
{"formula": "CsLiSO3·2H2O", "space_group": "Cm", "property": "Seebeck coefficient against doping and temperature", "of": {"carriers": "holes"}, "method": {"name": "Boltzmann equation at a constant relaxation time, on HSE06's bands with spin–orbit coupling, as our own script fitted them to its levels and r²SCAN's", "program": "The DFT code and BoltzTraP2 26.3.1", "known_error": "In our only tests with gaps over 1 eV in r²SCAN, on three oxides and TiCoSb, whose gaps reach 2.2 eV, it fell short of all 14 measured coefficients, typically by a third."}, "notes": ["BoltzTraP2 interpolated the bands from 287 k-points that symmetry leaves distinct, and misses further points near the edges by about 1 meV.", "Each mass is that of one parabolic band with as many holes and the same conductivity or Seebeck coefficient.", "While one sign of carrier conducts, the coefficient depends on how the relaxation time changes with energy, and not on its length. The second set of values has scattering in proportion to the density of states, which in doped crystals missed measurements by more, nearly always falling short, and sometimes had the wrong sign.", "Doping only moves the Fermi level in the static crystal's bands, which is crude at 10²¹ per cm³. Phonon drag and polarons are left out, and whether the crystal can be so doped or so heated isn't calculated.", "The remaining notes are on the crystal's structure and ground state.", "The gap in r²SCAN is typically 20 to 30% too narrow, by our tests."], "caution": "Some of these results are doubtful; see the notes after them.", "structure": {"cell": {"a": 11.914, "b": 5.655, "c": 4.766, "beta": 108.67}, "sites": [["Cs", "2a", 0, 0, 0], ["Li", "2a", 0.3216, 0, 0.3788], ["H", "2a", 0.5413, 0, 0.4515], ["H", "2a", 0.5417, 0, 0.7859], ["H", "4b", 0.2363, 0.1347, 0.7816], ["S", "2a", 0.7405, 0, 0.2804], ["O", "2a", 0.2247, 0, 0.6454], ["O", "2a", 0.4903, 0, 0.5781], ["O", "2a", 0.6044, 0, 0.1691], ["O", "4b", 0.2763, 0.2841, 0.1341]], "relaxed_in": "r²SCAN", "starting_structure": "a measured one from the Crystallography Open Database"}, "values": {"net_doping_per_cm3": [1e+18, 1e+19, 1e+20, 1e+21], "seebeck_coefficient_microvolt_per_K": {"300 K": [734, 536, 340, 152], "600 K": [788, 590, 391, 191], "900 K": [806, 607, 408, 206]}, "seebeck_coefficient_with_scattering_by_density_of_states_microvolt_per_K": {"300 K": [686, 488, 295, 141], "600 K": [783, 584, 387, 195], "900 K": [809, 610, 412, 212]}, "seebeck_coefficient_by_axis_microvolt_per_K": {"best conducting": {"300 K": [742, 544, 347, 157], "600 K": [791, 592, 394, 193], "900 K": [805, 607, 408, 205]}, "second": {"300 K": [666, 467, 268, 63], "600 K": [707, 508, 309, 100], "900 K": [875, 676, 480, 295]}, "third": {"300 K": [659, 460, 262, 63], "600 K": [786, 588, 392, 225], "900 K": [731, 532, 333, 126]}}, "conductivity_over_relaxation_time_1e18_per_ohm_m_s": {"300 K": [0.0058, 0.058, 0.57, 5.1], "600 K": [0.0046, 0.046, 0.45, 4.3], "900 K": [0.0038, 0.038, 0.38, 3.6]}, "conductivity_over_relaxation_time_by_axis_1e18_per_ohm_m_s": {"best conducting": {"300 K": [0.016, 0.16, 1.5, 14], "600 K": [0.013, 0.13, 1.3, 12], "900 K": [0.011, 0.11, 1.1, 10]}, "second": {"300 K": [0.001, 0.01, 0.099, 0.61], "600 K": [0.00045, 0.0044, 0.043, 0.31], "900 K": [0.00034, 0.0034, 0.034, 0.33]}, "third": {"300 K": [0.00066, 0.0065, 0.062, 0.35], "600 K": [0.00034, 0.0034, 0.033, 0.27], "900 K": [0.00026, 0.0026, 0.025, 0.19]}}, "fermi_level_below_the_valence_band_top_eV": {"300 K": [-0.16, -0.1, -0.04, 0.03], "600 K": [-0.37, -0.25, -0.13, 0.0], "900 K": [-0.6, -0.42, -0.24, -0.05]}, "conductivity_mass_in_electron_masses": {"300 K": [4.9, 4.9, 4.9, 5.5], "600 K": [6.2, 6.2, 6.2, 6.6], "900 K": [7.3, 7.3, 7.4, 7.8]}, "seebeck_mass_in_electron_masses": {"300 K": [6.5, 6.5, 6.5, 6.2], "600 K": [4.9, 4.9, 4.9, 4.4], "900 K": [3.7, 3.7, 3.7, 3.4]}, "highest_power_factor_over_relaxation_time_1e10_W_per_m_K2_s": {"300 K": 12, "600 K": 16, "900 K": 15}, "doping_at_that_power_factor_per_cm3": {"300 K": 8e+20, "600 K": 1e+21, "900 K": 1e+21}, "seebeck_coefficient_at_that_power_factor_microvolt_per_K": {"300 K": 173, "600 K": 191, "900 K": 206}, "gap_of_these_bands_eV": 5.9}, "ground_state": {"method": "r²SCAN", "program": "dft", "energy_above_hull_meV_per_atom": 45, "magnetic_order": "none"}, "notes_on_the_results": {"notes": ["The bands are r²SCAN's, corrected by a fit to HSE06's own levels at 61 k-points. Near the edges the fit misses a point that is left out of it by about 1 meV, on average.", "The bands have a gap of 5.90 eV, against a gap of 5.01 eV in r²SCAN with spin–orbit coupling.", "Within 0.3 eV of their top, the valence bands have maxima at the zone-boundary point k = (1, 0, −0.5) (one valley). Here k is in the reciprocal axes of the conventional cell. Valleys with a barrier of under 15 meV between them count as one.", "The values without an axis are for grains of all orientations side by side. In so low a symmetry the axes are the conductivity's principal ones, which are found anew at each doping and temperature. It can conduct under 5% as well along the second and along the third as it does at best, so the coefficient there is of little use.", "The highest power factor is sought among the dopings of 10¹⁷ to 10²¹ per cm³ that give the coefficient the carriers' own sign, and leave the Fermi level within 0.5 eV of the gap. At 600 and 900 K it is still rising at one of those limits."]}, "run_times": {"this_property": ["r²SCAN+SOC single point with band energies, 6 runs (12 atoms, 60 k-points): from 8 s (bands at 13 k-points) to 33 s (bands at 212 k-points) on 16 vCPUs (AMD EPYC), summing to 95 s.", "Gaussian-process model of a hybrid's correction to the bands, 3 runs: 1 to 2 s each on 4 vCPUs (AMD EPYC), summing to 4 s.", "HSE06+SOC single point with band energies, 2 runs (12 atoms, 32 k-points, light settings): 72 s (bands at 20 k-points) and 1.8 min (bands at 28 k-points) on 16 vCPUs (AMD EPYC).", "BoltzTraP2, band interpolation and Boltzmann transport (12 atoms, 8 bands, 287 irreducible k-points): 7 s on 4 vCPUs (AMD EPYC).", "BoltzTraP2, band interpolation and search for valleys (12 atoms, 8 bands, 287 irreducible k-points): 3 s on 4 vCPUs (AMD EPYC).", "Together these used 74 vCPU-minutes."]}}